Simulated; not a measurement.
{"material": "amorphous SiO₂/largely crystalline HfO₂ with an oxide layer of 75% Nb and 25% Sc", "family": "dipole layers between amorphous silica and largely crystalline hafnia", "design": {"dopant": "Sc", "codopant": "Nb", "share": 75}, "added_cations_1e14_per_cm2": {"Nb": 5.44, "Sc": 1.81}, "method": "Learned potentials made this structure. NEP89 quenched the two films, and PET-MAD relaxed them, and then, with every mass set to 25 u, melted the middle of the stack at 5000 K, held it at 3200 K for 4.5 ps, cooled it to 1400 K in 9 ps and then to 100 K, and relaxed it. r²SCAN at 500 eV (PAW, Γ point, dipole correction) then relaxed it for up to 12 steps, towards 0.12 eV/Å. Atoms tagged 0 stayed where the potentials put them, and those tagged 2 moved as one body. The undoped stacks' and crystalline oxides' values were calculated beforehand in the DFT code, with the same PAW files. A threshold shift is the vacuum step of a blank, which is the same stack with a layer of HfO₂, less this stack's.", "check_against_measurements": "This method missed its check: for six elements, differences between mean shifts were 0.32 V off, where 0.25 was allowed and predicting no change gives 0.44. That supports a large change's direction, and not its size. The other quantities are unchecked. No measured shift was compared for Nb. Measured with Sc alone, in other stacks: −0.05 V for a whole film of its oxide, with fixed charge taken out (Adachi et al., ECS Transactions 11(4), 157, 2007).", "limits": "There is no silicon channel, gate metal or fixed charge, and the layer was put at the interface by hand. The potentials have no explicit long-range electrostatics. PET-MAD's energies favour large dipoles more than r²SCAN's do, so it probably exaggerates differences between layers. The slab's free faces can set its gap. The melt's height is fixed by an assumed volume for each oxide, which the added thickness mostly repeats.", "note": "This is one small glass. Its step scatters from glass to glass by 0.6 to 1.2 V, depending on the layer, so only the mean of many is a prediction. A state's shares are as the DFT code divides it among the atoms, and another division would give other shares.", "zero_of_the_shifts": "The blank only adds HfO₂ to HfO₂, which should shift nothing, yet its vacuum step lies 0.26 ± 0.05 V from that of the stack with no layer, for an unknown cause. So the zero of these shifts is unsure by about that much, and those from the blank were mostly more negative than the measured ones. This layer's mean shift is negative from the blank and positive from the stack with no layer, so the calculation doesn't show which way it moves a threshold.", "threshold_shift_of_all_cells_V": {"mean": -0.205, "standard_error": 0.066, "cells": 126, "mean_from_the_stack_with_no_layer": 0.056}, "r2SCAN": {"vacuum_step_hafnia_less_silica_eV": -0.626, "slab_gap_eV": 3.164, "highest_filled_state_shares": {"Si": 0.0, "O": 0.95, "Hf": 0.05, "Nb": 0.0, "Sc": 0.0}, "lowest_empty_state_shares": {"Si": 0.0, "O": 0.32, "Hf": 0.05, "Nb": 0.62, "Sc": 0.01}, "threshold_shift_V": -0.902, "largest_force_left_eV_per_angstrom": 0.268, "dopants": {"Nb": {"effective_coordination_number": 4.29, "oxygen_bond_angstrom": 1.899, "share_of_its_oxygens_on_Si": 0.16, "share_of_its_oxygens_on_Hf": 0.68}, "Sc": {"effective_coordination_number": 4.02, "oxygen_bond_angstrom": 2.0, "share_of_its_oxygens_on_Si": 0.33, "share_of_its_oxygens_on_Hf": 0.22}}, "Si_O_Si_bridges": 43, "oxygens_on_one_Si": 10, "O_O_bonds": 0}, "structure_from_the_learned_potentials": {"cell_angstrom": [10.5, 10.5, 30.0], "elements": "Si O O O O O O O O O Si O Si O O Si Si Si O O O O Si O O O O O Si O O Si O O O Si Si O O O O O O O O Si O Si O O Si Si Si O Si Si Si Si O O Si O O Si O O O Si O O Si O O O Hf Hf Hf O O Hf Hf O O O O Hf O O O Hf O O Hf O O O Hf O O Hf Hf Hf O Hf O O O O Hf O Hf O O O Hf Hf O O O O Hf O Hf O Hf O O O O Hf O O O O O O O Hf O O O O Hf Hf O O O O Nb Sc Nb O Nb Nb Nb O O O O O O O O O O O Sc O Nb O", "tags": "10111111100010110000100100100100111111000100100010111111100011001100011121121111111122221112121212122121122122222111212221212212122211211121122211111111111111111111111111", "positions_angstrom": [[6.531, 3.943, 11.561], [1.604, 3.578, 8.886], [9.2, 1.609, 9.745], [10.445, 3.272, 11.188], [7.376, 5.135, 12.416], [8.617, 9.868, 10.277], [8.01, 1.785, 14.944], [6.146, 4.648, 10.168], [5.362, 9.378, 11.106], [5.848, 6.997, 9.249], [1.526, 3.075, 7.353], [8.261, 9.441, 5.622], [9.26, 2.736, 12.159], [1.726, 1.472, 7.288], [9.518, 6.816, 12.148], [0.322, 6.815, 11.131], [8.939, 3.014, 6.268], [4.393, 4.19, 7.295], [9.164, 0.213, 7.745], [5.529, 4.785, 6.236], [4.294, 1.161, 10.678], [5.599, 0.946, 6.45], [9.341, 0.075, 6.127], [8.165, 3.919, 16.633], [7.541, 5.536, 7.806], [2.897, 3.779, 6.689], [5.089, 3.36, 12.034], [0.413, 10.182, 5.865], [8.28, 0.438, 9.065], [1.657, 6.711, 12.074], [4.138, 5.215, 8.528], [7.196, 8.347, 6.254], [0.364, 5.551, 10.118], [6.745, 7.476, 12.046], [0.758, 0.106, 10.519], [9.737, 0.492, 10.824], [1.431, 9.347, 9.734], [0.256, 3.366, 16.075], [1.435, 9.415, 8.105], [3.192, 10.084, 6.217], [8.231, 4.339, 5.565], [9.463, 1.11, 12.271], [5.116, 2.912, 7.991], [6.744, 0.899, 8.78], [8.241, 6.598, 10.084], [7.1, 5.345, 6.246], [7.702, 2.66, 7.292], [7.386, 6.855, 8.75], [2.931, 9.312, 10.311], [7.171, 6.848, 5.566], [1.03, 4.086, 10.32], [5.006, 5.737, 9.76], [4.527, 1.793, 12.193], [7.736, 2.878, 11.554], [4.325, 10.132, 10.098], [7.969, 6.538, 11.694], [5.732, 8.637, 12.513], [1.708, 10.411, 6.849], [7.702, 8.119, 7.783], [9.097, 1.572, 5.476], [8.703, 9.835, 17.026], [3.407, 5.576, 13.453], [4.488, 10.1, 8.446], [6.295, 1.896, 7.589], [0.511, 8.103, 10.192], [3.244, 1.449, 13.106], [5.653, 8.899, 6.272], [4.717, 10.113, 6.837], [10.487, 3.394, 6.779], [2.33, 4.246, 11.297], [2.882, 5.62, 11.93], [4.066, 6.181, 10.983], [4.989, 6.058, 24.524], [9.41, 9.439, 20.889], [10.413, 10.441, 19.461], [6.428, 9.561, 22.997], [5.684, 3.429, 19.272], [2.214, 8.761, 15.237], [2.119, 3.796, 18.333], [7.59, 0.76, 20.376], [1.958, 7.725, 19.83], [1.574, 6.341, 15.385], [3.855, 0.333, 18.568], [6.467, 6.508, 20.836], [2.548, 6.06, 24.472], [1.178, 2.56, 22.992], [10.24, 9.56, 24.523], [5.313, 0.811, 22.706], [4.384, 4.964, 19.771], [1.277, 4.912, 16.858], [7.69, 4.313, 19.265], [0.062, 7.81, 22.709], [0.792, 7.882, 16.63], [5.314, 7.809, 22.71], [7.614, 6.094, 15.5], [0.064, 4.311, 22.708], [8.079, 7.998, 20.399], [2.548, 2.56, 24.465], [5.483, 8.562, 17.996], [9.094, 4.308, 24.101], [6.431, 2.56, 23.002], [2.93, 2.046, 17.644], [10.24, 6.059, 24.523], [5.411, 6.746, 19.206], [9.992, 6.075, 17.092], [5.313, 4.308, 22.709], [2.589, 0.807, 22.51], [0.058, 4.149, 19.84], [1.179, 6.061, 22.997], [2.548, 9.563, 24.47], [3.841, 4.307, 24.098], [7.798, 2.562, 24.479], [7.841, 4.305, 22.516], [3.833, 7.796, 19.789], [2.385, 4.222, 20.301], [6.48, 0.496, 14.636], [7.841, 0.815, 22.517], [4.869, 0.325, 15.877], [7.84, 7.809, 22.516], [4.988, 9.559, 24.521], [3.842, 0.808, 24.095], [6.577, 2.487, 20.883], [6.428, 6.058, 22.999], [7.236, 10.089, 16.428], [3.842, 7.808, 24.099], [7.798, 9.563, 24.47], [6.667, 9.469, 20.828], [2.591, 4.311, 22.511], [1.86, 6.61, 18.009], [9.093, 7.809, 24.1], [10.242, 2.558, 24.521], [0.062, 0.809, 22.705], [4.853, 2.924, 17.435], [9.646, 0.7, 16.956], [4.989, 2.557, 24.524], [1.596, 2.485, 20.994], [1.564, 9.675, 20.729], [2.783, 0.909, 20.439], [7.798, 6.061, 24.472], [9.226, 6.285, 20.709], [1.593, 6.03, 20.832], [2.591, 7.809, 22.515], [1.178, 9.56, 22.996], [9.094, 0.809, 24.1], [6.437, 1.113, 18.703], [4.342, 8.179, 13.314], [9.407, 3.396, 13.631], [4.381, 6.517, 15.818], [4.8, 4.518, 16.2], [7.795, 4.182, 14.687], [5.46, 10.316, 17.646], [0.823, 8.869, 18.38], [8.097, 5.7, 17.206], [3.248, 7.145, 14.559], [9.886, 1.866, 15.41], [5.8, 1.191, 12.964], [2.218, 1.281, 16.093], [3.019, 4.096, 15.992], [1.528, 1.139, 18.89], [5.797, 3.87, 14.841], [5.857, 5.271, 17.687], [3.915, 2.525, 19.954], [9.516, 8.686, 16.249], [7.545, 7.06, 18.565], [6.619, 9.333, 13.662], [8.563, 9.64, 18.643], [2.367, 0.335, 14.475], [0.387, 0.799, 14.363], [8.999, 4.487, 20.594], [9.311, 1.544, 19.955]]}, "structure_after_r2SCAN": {"cell_angstrom": [10.5, 10.5, 30.0], "elements": "Si O O O O O O O O O Si O Si O O Si Si Si O O O O Si O O O O O Si O O Si O O O Si Si O O O O O O O O Si O Si O O Si Si Si O Si Si Si Si O O Si O O Si O O O Si O O Si O O O Hf Hf Hf O O Hf Hf O O O O Hf O O O Hf O O Hf O O O Hf O O Hf Hf Hf O Hf O O O O Hf O Hf O O O Hf Hf O O O O Hf O Hf O Hf O O O O Hf O O O O O O O Hf O O O O Hf Hf O O O O Nb Sc Nb O Nb Nb Nb O O O O O O O O O O O Sc O Nb O", "tags": "10111111100010110000100100100100111111000100100010111111100011001100011121121111111122221112121212122121122122222111212221212212122211211121122211111111111111111111111111", "positions_angstrom": [[6.632, 3.996, 11.586], [1.604, 3.578, 8.886], [9.144, 1.669, 9.72], [10.472, 3.345, 11.074], [7.506, 5.242, 12.331], [8.677, 9.92, 10.3], [8.274, 2.09, 14.867], [6.207, 4.642, 10.164], [5.534, 9.48, 11.026], [5.848, 6.997, 9.249], [1.526, 3.075, 7.353], [8.261, 9.441, 5.622], [9.422, 2.835, 12.188], [1.726, 1.472, 7.288], [9.633, 6.869, 12.114], [0.462, 6.888, 11.144], [8.939, 3.014, 6.268], [4.393, 4.19, 7.295], [9.164, 0.213, 7.745], [5.529, 4.785, 6.236], [4.454, 1.247, 10.669], [5.599, 0.946, 6.45], [9.341, 0.075, 6.127], [8.879, 4.218, 16.308], [7.541, 5.536, 7.806], [2.897, 3.779, 6.689], [5.205, 3.418, 12.077], [0.413, 10.182, 5.865], [8.28, 0.438, 9.065], [1.762, 6.758, 12.116], [4.138, 5.215, 8.528], [7.196, 8.347, 6.254], [0.525, 5.655, 10.099], [6.902, 7.585, 11.979], [0.794, 0.246, 10.41], [9.778, 0.597, 10.789], [1.501, 9.446, 9.738], [0.899, 3.56, 16.264], [1.435, 9.415, 8.105], [3.192, 10.084, 6.217], [8.231, 4.339, 5.565], [9.624, 1.205, 12.265], [5.116, 2.912, 7.991], [6.744, 0.899, 8.78], [8.332, 6.628, 10.018], [7.1, 5.345, 6.246], [7.702, 2.66, 7.292], [7.386, 6.855, 8.75], [2.993, 9.454, 10.352], [7.171, 6.848, 5.566], [1.118, 4.158, 10.311], [5.04, 5.714, 9.754], [4.559, 1.887, 12.205], [7.835, 2.925, 11.714], [4.421, 10.216, 10.1], [8.099, 6.637, 11.623], [6.008, 8.839, 12.453], [1.708, 10.411, 6.849], [7.702, 8.119, 7.783], [9.097, 1.572, 5.476], [9.36, 10.15, 16.972], [3.63, 5.687, 13.43], [4.488, 10.1, 8.446], [6.295, 1.896, 7.589], [0.616, 8.215, 10.272], [3.138, 1.655, 12.885], [5.653, 8.899, 6.272], [4.717, 10.113, 6.837], [10.487, 3.394, 6.779], [2.387, 4.292, 11.331], [2.978, 5.662, 11.961], [4.112, 6.206, 10.953], [6.027, 6.442, 24.446], [10.301, 9.847, 20.791], [11.333, 10.772, 19.336], [7.466, 9.945, 22.919], [6.61, 3.572, 19.228], [2.57, 8.899, 15.105], [3.089, 4.062, 18.462], [8.609, 1.085, 20.335], [2.769, 8.021, 19.791], [2.131, 6.434, 15.549], [4.707, 0.808, 18.601], [7.427, 6.896, 20.751], [3.586, 6.444, 24.394], [2.216, 2.944, 22.914], [11.278, 9.944, 24.445], [6.351, 1.195, 22.628], [5.466, 5.242, 19.714], [1.851, 5.07, 17.199], [8.399, 4.755, 18.96], [1.1, 8.194, 22.631], [1.378, 8.058, 16.645], [6.352, 8.193, 22.632], [8.251, 6.47, 15.32], [1.102, 4.695, 22.63], [8.978, 8.358, 20.287], [3.586, 2.944, 24.387], [6.282, 8.947, 18.112], [10.132, 4.692, 24.022], [7.469, 2.944, 22.924], [3.669, 2.299, 17.38], [11.278, 6.443, 24.445], [6.328, 7.045, 19.121], [10.592, 6.381, 17.075], [6.352, 4.693, 22.631], [3.627, 1.192, 22.432], [0.633, 4.557, 19.188], [2.217, 6.445, 22.919], [3.586, 9.948, 24.392], [4.88, 4.692, 24.02], [8.837, 2.947, 24.401], [8.88, 4.689, 22.438], [4.623, 7.925, 19.648], [3.611, 4.6, 20.326], [6.912, 0.677, 14.575], [8.879, 1.199, 22.438], [5.536, 0.693, 16.053], [8.878, 8.194, 22.438], [6.027, 9.943, 24.443], [4.88, 1.192, 24.017], [7.793, 2.952, 20.798], [7.466, 6.443, 22.921], [7.877, 10.304, 16.358], [4.881, 8.192, 24.021], [8.836, 9.947, 24.392], [7.601, 9.831, 20.768], [3.63, 4.695, 22.433], [2.477, 6.866, 18.084], [10.131, 8.193, 24.021], [11.28, 2.942, 24.442], [1.1, 1.193, 22.627], [5.612, 3.257, 17.419], [10.101, 1.117, 16.93], [6.027, 2.941, 24.446], [2.516, 2.938, 20.881], [2.486, 10.063, 20.639], [3.646, 1.341, 20.355], [8.837, 6.445, 24.394], [10.083, 6.576, 20.499], [2.502, 6.288, 20.769], [3.629, 8.193, 22.437], [2.216, 9.944, 22.918], [10.132, 1.193, 24.022], [7.317, 1.51, 18.72], [4.668, 8.371, 13.291], [9.737, 3.654, 13.552], [4.832, 6.749, 15.746], [5.352, 4.828, 16.201], [8.18, 4.623, 14.469], [6.288, 10.68, 17.708], [1.61, 9.169, 18.315], [8.722, 6.031, 17.032], [3.6, 7.277, 14.523], [10.147, 2.405, 15.502], [5.65, 1.226, 13.182], [2.919, 1.365, 15.93], [3.578, 4.229, 16.108], [2.377, 1.502, 18.76], [6.221, 4.263, 14.734], [6.562, 5.746, 17.44], [5.011, 2.849, 20.246], [10.222, 9.054, 16.193], [8.363, 7.426, 18.406], [7.032, 9.57, 13.458], [9.334, 9.944, 18.599], [2.428, 0.544, 14.333], [0.605, 1.318, 14.428], [9.773, 4.796, 20.284], [10.25, 1.906, 19.757]]}, "run_times": ["melt and quench of 2 cells with the learned potential PET-MAD, 64 runs (170 atoms): 2,147 to 6,907 s each on 4 vCPUs (AMD EPYC, Intel Xeon).", "r²SCAN relaxation, 126 runs (170 atoms): 148 to 974 s each on 16 vCPUs (AMD EPYC, Intel Xeon).", "HSE06 single point, 4 runs (170 atoms): 543 to 800 s each on 16 vCPUs (AMD EPYC, Intel Xeon)."]}